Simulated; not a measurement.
{"formula": "LaAuZn2", "space_group": "F-43m", "property": "optical response and colour of a metal", "method": {"name": "r²SCAN", "program": "dft", "known_error": "In our tests on 21 metals, its reflectance near 633 nm missed the measured one by 4 percentage points in the median, but by 19 to 28 in copper, TiN and AuAl₂, and in an earlier test by 38 in VN."}, "notes": ["The spectrum is that of independent particles, without local fields or spin–orbit coupling. The free electrons' damping isn't calculated, but taken as 0.1 eV. The transitions between bands are smeared by 0.1 eV, and their lifetimes, which would smooth peaks and dips, are left out.", "A reflectance is a flat surface's at normal incidence, and the colour is that of its mirror reflection in daylight. They and ε are means over polarisations. The film is free-standing and has that mean ε, and the sunlight is AM1.5G. The sphere is far smaller than the wavelength, and a value for a range is a mean over photon energy. The dip is the lowest clear local minimum from 390 to 750 nm, and its place is only rough.", "r²SCAN puts the filled d bands of Au too high, so any transitions from them begin too low, in a true metal by some tenths of an eV. r²SCAN misplaces the f levels of La, so the transitions from or to them are unreliable.", "The lowest plasmon is taken as the first energy at which ε₁ rises through zero with an ε₂ under 2, or under 5 if that zero is sharp. The strongest peak of energy loss can lie far higher. Over 8 eV ε₁ often grazes zero, so the plasmon can be many eV wide, and another zero could have counted. Its energy hasn't been tested against measurement."], "values": {"unscreened_plasma_energy_of_free_electrons_eV": 4.22, "lowest_plasmon_eV": 12.88, "interband_onset_eV": null, "reflectance_percent": {"450 nm": 42, "550 nm": 65, "633 nm": 73, "650 nm": 74}, "permittivity_at_633_nm": {"ε1": -13, "ε2": 12}, "dip_in_reflectance": {"wavelength_nm": 420, "reflectance_percent": 38}, "interband_ε2": {"0.5 eV": 64, "0.75 eV": 69, "1 eV": 62, "1.25 eV": 47, "1.5 eV": 34, "2 eV": 11, "3 eV": 8.6, "5 eV": 6.9}, "plasmonic_quality_−ε1/ε2_at_633_nm": 1.1, "colour_CIELAB": {"L*": 84, "a*": 0, "b*": 21, "C*": 21}, "sunlight_absorbed_by_an_opaque_piece_percent": 32, "daylight_through_a_10_nm_film_percent": 38, "absorption_of_a_small_sphere_in_water_um2_per_um3": {"400 to 700 nm": 26, "700 to 1350 nm": 2.9}, "mean_interband_ε2_from_800_to_2500_nm": 57}, "structure": {"cell": {"a": 6.958}, "sites": [["La", "4a", 0, 0, 0], ["Au", "4c", 0.25, 0.25, 0.25], ["Zn", "4b", 0.5, 0.5, 0.5], ["Zn", "4d", 0.75, 0.75, 0.75]], "relaxed_in": "r²SCAN", "starting_structure": "a guess, made by putting other elements into a known structure and scaling its cell"}, "ground_state": {"method": "r²SCAN", "program": "dft", "energy_above_hull_meV_per_atom": 168, "magnetic_order": "none"}, "notes_on_the_results": {"notes": ["The mean ε₁ first rises through zero at 2.92 eV, but with an ε₂ of 7.9 that is too damped to count as a plasmon. The lowest zero that is sharp, or has little loss, is the plasmon at 12.88 eV.", "Up to 8 eV, the mean ε₂ of the transitions between bands has local peaks of 71 at 0.7 eV, 11 at 3.5 eV, 5.6 at 6.5 eV and 4.8 at 7.6 eV. It is already over 1 at 0.3 eV, the lowest energy that is looked at, so no onset is given. A clear window, in which it stays under 1 just above the plasmon, is looked for only where the plasmon lies under 5 eV.", "Between 0.5 and 5 eV, a small sphere of it in water absorbs with its most prominent peak at 2.62 eV, where its cross-section for each volume is 40 μm² per μm³ and ε is −3.0 + 7.0i. By 5 eV that cross-section has risen further, to 73. The sphere's plasmon needs ε₁ near −3.5 and a small ε₂.", "The remaining notes are on the crystal's structure and ground state.", "Another structure of this formula, one from Alexandria in space group Cmcm, lies 149 meV per atom below the crystal."]}, "run_times": {"this_property": ["r²SCAN single point with independent-particle optics (4 atoms, 9×9×9 k-mesh, 65 bands, k·p interpolation between the k-points): 36 s on 4 vCPUs (Intel Xeon)."]}}